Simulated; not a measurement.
{"formula": "La2ZnMoO6", "space_group": "P-1", "property": "electric field gradients and quadrupole couplings", "method": {"name": "r²SCAN+U (U = 2.7 eV on Mo)", "program": "dft", "known_error": "In our tests on 74 crystals, none a known magnet or with a U, 83 quadrupole couplings lay typically 10% from the measured ones, but small ones can be far off, and in four salts with nearly degenerate d orbitals Fe's Mössbauer splittings were mostly 1.6 to 3 times too large."}, "notes": ["The gradients are for atoms at rest. Vzz is the tensor's principal value of largest size. A coupling is the size of eQVzz/h, for the isotope's tabulated quadrupole moment Q (Stone, IAEA, INDC(NDS)-0833, 2021). A site's number counts its element's sites in the structure's order.", "The gradients are those of the magnetic state, whose order, uneven filling of the orbitals or slight distortion can give a site a gradient or an asymmetry that the structure's symmetry forbids. Where it makes a site's atoms differ, the largest is given. An NQR line leaves out the hyperfine field of that order, which would split it.", "The remaining notes are on the crystal's structure and ground state.", "The gap in r²SCAN+U may be too narrow, but a U on Mo or W can also open a gap in a crystal that is really a metal.", "r²SCAN+U can choose the wrong magnetic order, or give one to a crystal that really has none."], "caution": "Some of these results are doubtful; see the notes after them.", "values": {"sites": {"La": {"Vzz_1e21_V_per_m2": -13.6, "asymmetry": 0.7, "Vzz_axis": "towards a neighbouring O", "isotope": "139La", "quadrupole_coupling_size_MHz": 67.6, "highest_NQR_line_MHz": 13.7}, "Zn": {"Vzz_1e21_V_per_m2": 2.72, "asymmetry": 0.94, "isotope": "67Zn", "quadrupole_coupling_size_MHz": 8.03, "highest_NQR_line_MHz": 2.14}, "Mo": {"Vzz_1e21_V_per_m2": -9.89, "asymmetry": 0.14, "isotope": "95Mo", "quadrupole_coupling_size_MHz": 5.26, "highest_NQR_line_MHz": 1.57}, "O1": {"Vzz_1e21_V_per_m2": 3.97, "asymmetry": 0.12, "isotope": "17O", "quadrupole_coupling_size_MHz": 2.46, "highest_NQR_line_MHz": 0.735}, "O2": {"Vzz_1e21_V_per_m2": -2.86, "asymmetry": 0.96, "isotope": "17O", "quadrupole_coupling_size_MHz": 1.77, "highest_NQR_line_MHz": 0.472}, "O3": {"Vzz_1e21_V_per_m2": -2.88, "asymmetry": 0.93, "isotope": "17O", "quadrupole_coupling_size_MHz": 1.78, "highest_NQR_line_MHz": 0.477}}}, "structure": {"cell": {"a": 5.607, "b": 5.625, "c": 5.632, "alpha": 61.05, "beta": 61.48, "gamma": 60.42}, "sites": [["La", "2i", 0.2479, 0.2626, 0.2338], ["Zn", "1a", 0, 0, 0], ["Mo", "1h", 0.5, 0.5, 0.5], ["O", "2i", 0.1852, 0.3127, 0.8015], ["O", "2i", 0.2531, 0.8403, 0.6439], ["O", "2i", 0.3212, 0.6967, 0.1882]], "relaxed_in": "r²SCAN+U (U = 2.7 eV on Mo)", "starting_structure": "a calculated one from the Alexandria database"}, "ground_state": {"method": "r²SCAN+U", "program": "dft", "energy_above_hull_meV_per_atom": 27, "magnetic_order": "antiferromagnetic"}, "notes_on_the_results": {"notes": ["Where the asymmetry is near 1, Vzz's sign and axis say little.", "The remaining notes are on the crystal's structure and ground state.", "The electrons with a U may settle in several states, and this is the lowest that a search found in this cell."]}, "run_times": {"this_property": ["r²SCAN+U single point with electric field gradients (20 atoms, 180 k-points, spin-polarised): 38 s on 16 vCPUs (AMD EPYC)."]}}